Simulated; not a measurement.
{"formula": "Ti2Zn", "space_group": "I4/mmm", "property": "orbital make-up of the electronic states", "method": {"name": "r²SCAN, with Löwdin's projections of the states", "program": "our DFT code", "known_error": "In our tests on 61 crystals, our DFT code and VASP agreed within 0.05 eV on a centre and 1 point on a share nine times in ten, but another choice of orbitals often changes a share by 10 to 60% of itself, and typically moves a centre by 0.1 eV, or by 0.3 for an early metal's d and 0.7 for a metal's p."}, "notes": ["Our DFT code projects the states on free atoms' orbitals, made orthogonal by Löwdin's method, and our own script averages over energy, so counts and shares are approximate.", "A shell's centre is the mean energy of the middle 80% of its filled states, over all its element's atoms, and its marks are the means around their 10% and 90% points. Its count includes its share of the bonds, so a formally empty shell has one too.", "In our tests against measurement (in arXiv:1505.05245 and arXiv:2007.11150), r²SCAN put the d states of Zn and Cd 1.6 to 3.2 eV too high.", "Energies are from the Fermi level, and states are counted down to −17 eV. A shell may have gaps between its marks, so its centre is a mean and needn't be a level. Weight in a distant band can pull a mark far out, and the centre too.", "Densities of states are of both spins, and are converged to about 5%, except beside narrow peaks and in dips. Those at the Fermi level are averaged over about 0.1 eV, so beside a steep edge they take in its tail.", "The rest of the states lies in shells that aren't named, such as most elements' outer s, or in no orbital, as between the atoms. Most metals' empty p shells aren't projected on, so their neighbours' counts and shares take in part of that weight."], "values": {"filled_shells": {"Ti 3d": {"electrons_per_atom": 3.0, "centre_eV": -1.39, "lower_mark_eV": -3.3, "upper_mark_eV": -0.4}, "Zn 3d": {"electrons_per_atom": 9.9, "centre_eV": -7.32, "lower_mark_eV": -7.5, "upper_mark_eV": -7.1}}, "states_at_the_fermi_level_per_eV_per_atom": 0.9, "mean_states_per_eV_per_atom_in_ranges_from_the_fermi_level": {"−1.5 to 0 eV": 1.04, "−0.3 to 0 eV": 0.71, "0 to 0.3 eV": 0.9, "0 to 1.5 eV": 1.42}, "shares_at_the_fermi_level_percent": {"Ti 3d": 78, "Zn 3d": 1, "the rest": 22}, "states_at_the_fermi_level_per_eV_per_atom_of_its_element": {"Ti 3d": 1.05, "Zn 3d": 0.019}}, "structure": {"cell": {"a": 3.023, "c": 10.553}, "sites": [["Ti", "4e", 0, 0, 0.3364], ["Zn", "2a", 0, 0, 0]], "relaxed_in": "r²SCAN", "starting_structure": "a calculated one from the Materials Project"}, "ground_state": {"method": "r²SCAN", "program": "our DFT code", "energy_above_hull_meV_per_atom": 0, "magnetic_order": "none"}, "notes_on_the_results": {"notes": ["Within 1.5 eV of the Fermi level the density of states, per eV and atom and averaged over about 0.1 eV, is highest (3.07) at +1.00 eV. It stays above half of that from +0.83 to +1.33 eV. Within 1.5 eV of the Fermi level it is lowest (0.50) at −0.35 eV."]}, "run_times": {"this_property": ["Our DFT code, r²SCAN single point with density of states (3 atoms, 12×12×12 k-mesh, 23×23×23 k-mesh for the density of states): 27 s on 4 vCPUs (AMD EPYC)."]}}